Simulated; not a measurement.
{"formula": "Mn3O5(OH)", "space_group": "Cm", "property": "band gap", "method": {"name": "HSE06, without phonons or spin–orbit coupling", "program": "dft", "known_error": "In our tests on 44 magnetic insulators of 3d metals, HSE06 missed the measured gap, mostly an edge of absorption, by 0.7 eV on average, and was usually too wide."}, "notes": ["The least direct gap is taken within one spin.", "HSE06's band edges were sought on its k-mesh, at points where the ground state's bands lie at or near their edges, and where its own levels pointed to a narrower gap. So a place that symmetry doesn't fix is usually taken from those bands, and is only rough.", "Coordinates of k are in the reciprocal axes of the conventional cell.", "The remaining notes are on the crystal's structure and ground state.", "r²SCAN+U can choose the wrong magnetic order, or give one to a crystal that really has none."], "structure": {"cell": {"a": 14.408, "b": 2.873, "c": 4.488, "beta": 93.67}, "sites": [["Mn", "2a", 0, 0, 0], ["Mn", "2a", 0.3076, 0, 0.0398], ["Mn", "2a", 0.6538, 0, 0.5016], ["O", "2a", 0.1026, 0, 0.6941], ["O", "2a", 0.2125, 0, 0.3024], ["O", "2a", 0.421, 0, 0.8356], ["O", "2a", 0.5565, 0, 0.2171], ["O", "2a", 0.7621, 0, 0.8041], ["O", "2a", 0.8667, 0, 0.2729], ["H", "2a", 0.8539, 0, 0.4847]], "relaxed_in": "r²SCAN+U (U = 1.7 eV on Mn)", "starting_structure": "a calculated one from the Materials Project"}, "values": {"band_gap_eV": 2.19, "gap_type": "indirect", "valence_top_at": "near k = (0.5, 0, 0.29)", "conduction_bottom_at": "near k = (0.58, 0.37, −0.12)", "least_direct_gap_eV": 2.4, "least_direct_gap_at": "near k = (0.64, 0, 0.31)", "sizes_of_the_largest_moments_within_atomic_spheres_μB": {"Mn": 3.27}}, "ground_state": {"method": "r²SCAN+U", "program": "dft", "energy_above_hull_meV_per_atom": 17, "band_gap_eV": 0.99, "magnetic_order": "ferrimagnetic"}, "notes_on_the_results": {"notes": ["Both edges belong to the majority spin."]}, "run_times": {"this_property": ["HSE06 single point with band energies (10 atoms, 100 k-points, bands at 10 k-points, spin-polarised): 30 s on 16 vCPUs (Intel Xeon)."]}}